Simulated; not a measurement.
{"formula": "CdS", "space_group": "P6_3mc", "property": "core-level binding energy in X-ray photoemission", "of": {"line": "Cd 3d5/2"}, "method": {"name": "HSE06 without the valence electrons' spin–orbit coupling, with a core electron taken out of one atom in a supercell of 48 atoms, and the valence electrons relaxed (ΔSCF)", "program": "dft", "known_error": "In our tests without moments, this calculation in HSE06 put 15 measured lines of elements past Ti too low by 0.4 to 2.8 eV, so only differences between one element's crystals should be set against measurements."}, "notes": ["The hole leaves the supercell charged. The DFT code adds 0.36 eV for its periodic images, with the electrons' permittivity of 5.4 that it gives in r²SCAN.", "Counted from the valence band's top, an energy tells as much of that top as of the atom's charge, and a spectrum that is counted from the Fermi level would lie higher.", "The energies are the calculation's own, with no measured line to set their scale. In the supercell, the DFT code's search for a lower state of the electrons was off. Satellites, vibrations and surfaces are left out.", "The remaining notes are on the crystal's structure and ground state.", "The gap in r²SCAN+rVV10 is typically 20 to 30% too narrow, by our tests."], "structure": {"cell": {"a": 4.145, "c": 6.733}, "sites": [["Cd", "2b", "1/3", "2/3", 0], ["S", "2b", "1/3", "2/3", 0.377]], "relaxed_in": "r²SCAN+rVV10", "starting_structure": "a measured one from the Crystallography Open Database"}, "values": {"binding_energy_from_the_valence_band_top_eV": 401.38, "counted_from": "the valence band's top"}, "ground_state": {"method": "r²SCAN+rVV10", "program": "dft", "energy_above_hull_meV_per_atom": 0, "magnetic_order": "none"}, "notes_on_the_results": {"notes": ["The same calculation in plain r²SCAN gives 404.03 eV. Part of that difference is the core's own, and alike in all of the element's crystals."]}, "run_times": {"this_property": ["HSE06 single point (4 atoms, 144 k-points): 19 s on 16 vCPUs (AMD EPYC).", "r²SCAN DFPT permittivity and Born charges with their ground state (4 atoms, 245 k-points, 245-point k-mesh for the density and further k-points of its own for the field's response): 30 s on 4 vCPUs (AMD EPYC).", "pydefect, image-charge correction: 1 s on 4 vCPUs (AMD EPYC).", "HSE06 ΔSCF core-level binding energy from a ground state and a spin-polarised core-hole run (48 atoms, 9 k-points): 34 min on 32 vCPUs (AMD EPYC).", "r²SCAN+rVV10 single point (4 atoms, 108 k-points): 8 s on 4 vCPUs (AMD EPYC).", "r²SCAN single point (4 atoms, 108 k-points): 5 s on 4 vCPUs (AMD EPYC).", "r²SCAN ΔSCF core-level binding energy from a ground state and a spin-polarised core-hole run (48 atoms, 9 k-points): 1.8 min on 16 vCPUs (AMD EPYC).", "Together these used 19 vCPU-hours."]}}